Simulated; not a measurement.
{"formula": "Cs2TiF5", "space_group": "Pmmm", "property": "orbital make-up of the electronic states", "method": {"name": "r²SCAN+U (U = 1.4 eV on Ti), with Löwdin's projections of the states", "program": "our DFT code", "known_error": "In our tests on eleven compounds of Cr to Ni, VASP's U, which acts on other orbitals than our DFT code's, gave the d states 1 to 9 points more of the valence edge, in one made the lowest empty state another band's, and moved the d states' centre up by up to 0.4 eV and the anion's p down by up to 0.6 in the five where those were compared, while another choice of orbitals often changes a share by 10 to 60% of itself."}, "notes": ["Our DFT code projects the states on free atoms' orbitals, made orthogonal by Löwdin's method, and our own script averages over energy, so counts and shares are approximate.", "A shell's centre is the mean energy of the middle 80% of its filled states, over all its element's atoms, and its marks are the means around their 10% and 90% points. Its count includes its share of the bonds, so a formally empty shell has one too.", "What a shell has below the lowest energy that is counted, as in the 2s bands of N, O and F, is left out, so its count can be short.", "Energies are from the valence-band top, and states are counted down to −12 eV, or −17 for Cs 5p. A shell may have gaps between its marks, so its centre is a mean and needn't be a level. Weight in a distant band can pull a mark far out, and the centre too.", "The U lowers the filled states of the shell that it acts on and raises the empty ones, so these figures depend on its size.", "The shares of the highest filled and the lowest empty state are means over any states that are degenerate with them. Those within 0.3 eV can differ, since a flatter band nearby can outweigh that state.", "The rest of the states lies in shells that aren't named, such as most elements' outer s, or in no orbital, as between the atoms. Most metals' empty p shells aren't projected on, so their neighbours' counts and shares take in part of that weight.", "The empty d shell of Cs isn't projected on, so the other atoms' shares take in part of that weight.", "These states are calculated without spin–orbit coupling, which would split Cs 5p.", "The remaining notes are on the crystal's structure and ground state.", "In our tests on five chlorides and bromides, the gap in r²SCAN with a U was up to 1.5 eV too narrow. We have tested no fluoride, whose gap may be several eV too narrow.", "r²SCAN+U can choose the wrong magnetic order, or give one to a crystal that really has none.", "A U can give moments to a compound with one d electron that really has none, as it does the metal SrVO₃, and VO₂, whose ions really pair.", "With a U, an order of the d orbitals can distort a crystal far more than it really does."], "caution": "The crystal's structure or ground state is in some doubt; see the notes after the results.", "values": {"filled_shells": {"Cs 5p": {"electrons_per_atom": 6.0, "centre_eV": -8.72, "lower_mark_eV": -9.0, "upper_mark_eV": -7.6}, "Ti 3d": {"electrons_per_atom": 2.0, "centre_eV": -3.53, "lower_mark_eV": -6.9, "upper_mark_eV": 0.0}, "F 2p": {"electrons_per_atom": 5.7, "centre_eV": -5.35, "lower_mark_eV": -6.7, "upper_mark_eV": -4.5}}, "shares_within_0.3_eV_of_the_valence_band_top_percent": {"Ti 3d": 84, "F 2p": 15, "the rest": 2}, "shares_within_0.3_eV_of_the_conduction_band_bottom_percent": {"Ti 3d": 88, "F 2p": 9, "the rest": 3}, "shares_of_the_highest_filled_state_percent": {"Ti 3d": 83, "F 2p": 15, "the rest": 2}, "shares_of_the_lowest_empty_state_percent": {"Ti 3d": 91, "F 2p": 8, "the rest": 1}}, "structure": {"cell": {"a": 4.1, "b": 6.528, "c": 6.689}, "sites": [["Cs", "1a", 0, 0, 0], ["Cs", "1g", 0, 0.5, 0.5], ["Ti", "1d", 0.5, 0, 0.5], ["F", "1c", 0, 0, 0.5], ["F", "4v", 0.5, 0.2069, 0.289]], "relaxed_in": "r²SCAN+U (U = 1.4 eV on Ti)", "starting_structure": "a calculated one, made by putting other elements into a structure from the Materials Project or the Crystallography Open Database and relaxing it with the learned potential PET-OMat"}, "ground_state": {"method": "r²SCAN+U", "program": "our DFT code", "energy_above_hull_meV_per_atom": 0, "magnetic_order": "antiferromagnetic"}, "notes_on_the_results": {"notes": ["The highest energy at which Cs 5p holds most of the states is −8.16 eV, and the next band begins 0.40 eV above that.", "The remaining notes are on the crystal's structure and ground state.", "The crystal's relaxation began in space group P4/mmm with 8 atoms in the primitive cell, and didn't keep that symmetry.", "The electrons with a U may settle in several states, and this is the lowest that a search found in this cell."]}, "run_times": {"this_property": ["Our DFT code, r²SCAN+U single point with density of states (16 atoms, 4×4×4 k-mesh, 576-point k-mesh for the density of states, spin-polarised): 44 s on 16 vCPUs (Intel Xeon)."]}}